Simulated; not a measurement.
{"formula": "LaAuS2", "space_group": "P2_1/m", "property": "refractive index and optical absorption", "method": {"name": "r²SCAN+rVV10 by independent particles, moved to HSE06's gap, without excitons, local fields, phonons or spin–orbit coupling", "program": "dft", "known_error": "In our tests on 54 crystals with direct gaps over 1.2 eV, it missed the refractive index measured below the gap by 3% on average, while Abbe numbers were about a quarter too high, and absorption near the edge was often only half the measured."}, "notes": ["If p, d or f levels of Au form a band edge, spin–orbit coupling mixes them, which can brighten a weak or forbidden transition, though not one that parity forbids, and can shrink the spread between polarisations. r²SCAN+rVV10 misplaces the f levels of La, so the transitions from or to them are unreliable.", "The onsets share the error of HSE06's gap. In our tests on 150 semiconductors to which it gave 1 to 4 eV, HSE06 missed the measured gap by 0.3 eV on average, and was up to about 1 eV too narrow in ionic ones.", "The remaining notes are on the crystal's structure and ground state.", "The gap in r²SCAN+rVV10 is typically 20 to 30% too narrow, by our tests."], "caution": "Some of these results are doubtful; see the notes after them.", "structure": {"cell": {"a": 4.414, "b": 5.676, "c": 8.832, "beta": 88.1}, "sites": [["La", "2e", 0.2339, 0.25, 0.6387], ["Au", "2a", 0, 0, 0], ["S", "2e", 0.7539, 0.25, 0.4249], ["S", "2e", 0.7172, 0.25, 0.8525]], "relaxed_in": "r²SCAN+rVV10", "starting_structure": "a calculated one from the Alexandria database"}, "values": {"refractive_index_at_long_wavelengths": 2.52, "electronic_permittivity": 6.34, "refractive_index_at_589_nm": 2.76, "refractive_index_at_589_nm_by_polarisation": {"at 41° from c": 2.5, "at 39° from a": 2.82, "along b": 2.95}, "birefringence_at_long_wavelengths": 0.302, "birefringence_at_589_nm": 0.451, "abbe_number": null, "onset_of_direct_absorption_at_1_per_μm_eV": 2.43, "onset_above_band_gap_eV": 0.7, "onset_of_direct_absorption_at_10_per_μm_eV": 3.09, "direct_absorption_at_589_nm_per_μm": 0.1, "efficiency_of_an_ideal_solar_cell_0.5_μm_thick_by_direct_absorption_percent": 10.4}, "ground_state": {"method": "r²SCAN+rVV10", "program": "dft", "energy_above_hull_meV_per_atom": 140, "magnetic_order": "none"}, "notes_on_the_results": {"notes": ["Every transition is moved up by 0.55 eV, which makes the least direct gap 2.06 eV, as in HSE06. The band gap in HSE06 is 1.73 eV, and without phonons nothing is absorbed between the two.", "The transition across r²SCAN+rVV10's least direct gap, at Γ, is weak: its Kane energy 2|p|²/m is 0.15 eV, as a mean over polarisations. The first transition at that point whose mean Kane energy is 1 eV or more lies 0.62 eV higher.", "Direct absorption that is under 1 per μm, but can still matter in a thick piece, begins at the least direct gap of 2.06 eV.", "Some polarisation reaches 1 per μm at 2.40 eV, and at 2.54 eV all of them do, a spread of 0.14 eV. The first polarisation lies along b and the last at 18° from a, 90° apart.", "Up to 9 eV, the mean ε₂, smoothed by 0.1 eV, has a peak of 9.1 at 4.4 eV.", "Light of 589 nm lies above the direct gap, so the index there is the real part of a complex one, which we haven't tested and which can change fast with the wavelength. The mean index rises by 0.3254 from 656 to 486 nm, for an Abbe number of 5.4, which doesn't count, since the crystal absorbs at or near those wavelengths.", "Sunlight (AM1.5G) offers 21.5 mA/cm² above the band gap of 1.73 eV, of which a film 500 nm thick on a mirror, with no reflection at its front, absorbs 8.0 by direct transitions. With only the radiative loss of a perfect absorber with that gap, a film's efficiency would be 10.4%. With so indirect a gap a real film also absorbs with a phonon's help, as silicon does, and could be far more efficient.", "Spin–orbit coupling, which is left out, narrows the least direct gap by 0.11 eV, and may move the onsets by as much.", "The remaining notes are on the crystal's structure and ground state.", "The crystal's relaxation moved far from the starting structure.", "Another structure of this formula, one from Alexandria in space group Pnnm, lies 82 meV per atom below the crystal."]}, "run_times": {"this_property": ["HSE06 single point with band energies (8 atoms, 72 k-points, bands at 3 k-points): 18 s on 16 vCPUs (Intel Xeon).", "r²SCAN+rVV10 single point with independent-particle optics (8 atoms, 80 k-points, 40-point k-mesh for the optics, 106 bands, k·p interpolation between the k-points): 44 s on 4 vCPUs (Intel Xeon).", "r²SCAN+rVV10 single point with independent-particle optics (8 atoms, 80 k-points, 1 k-point for the optics, 40 empty bands): 23 s on 4 vCPUs (Intel Xeon).", "Together these used 9.3 vCPU-minutes."]}}